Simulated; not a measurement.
{"formula": "Li3Bi2NpSe6", "space_group": "C2/m", "property": "relaxed structure and formation energy", "method": {"name": "r²SCAN", "program": "dft", "known_error": "On compounds of Pa to Cm in our tests, with or without rVV10, it missed over 50 measured formation enthalpies by 0.07 to 0.08 eV per atom and 147 volumes by 2.2% on average."}, "notes": ["A learned potential took the relaxation's first steps, and DFT finished it. No distortion of lower symmetry was looked for, except any that an order of spins or orbitals brings, so the crystal may be unstable against one.", "The values with spin–orbit coupling rest on a further run, with no atom moved and the spins started along c. All the others leave it out. With Pa to Cm we haven't tested the coupling's effect on the formation energy against measurement, and it can differ much between functionals and between programs.", "The hull is built from a list of measured and predicted phases of these elements, in the same method. Most of those were relaxed by a learned potential and then loosely by DFT, which in a few left the potential's cell as it was.", "In our tests the cohesive energies of Th to Cm missed by up to 1 eV per atom.", "Without spin–orbit coupling, which lowers free atoms of Tl, Pb, Bi and Po, the cohesive energy is too high.", "A label such as Li1 counts that element's sites, in the structure's order.", "The formation energy is relative to bcc Li, rhombohedral Bi, α-Np and trigonal Se.", "Our list of phases has no other structure of this formula, so none was compared.", "A partly filled 5f shell has several states in r²SCAN, and a calculation can end in one that is up to 0.1 eV per atom above the lowest, with another gap and another ranking of the magnetic orders.", "The moments on neptunium are the spins alone, without the orbital moment, which opposes the spin and is usually as large or larger. The real moments on neptunium, and their order, may be quite different, or they may vanish.", "Neptunium has no stable isotope, so this crystal is radioactive.", "Its band edges weren't searched for again with spin–orbit coupling, so its gap with that may be too wide. Its two gaps alone don't show whether spin–orbit coupling has inverted the bands.", "With spin–orbit coupling a gap in r²SCAN is usually too narrow, unless the bands are inverted, so it needn't be nearer the real one than the gap without.", "r²SCAN can choose the wrong magnetic order, or give one to a crystal that really has none."], "caution": "Some of these results are doubtful; see the notes after them.", "values": {"formation_energy_eV_per_atom": -1.13, "energy_above_hull_meV_per_atom": 4, "cohesive_energy_eV_per_atom": 3.53, "band_gap_eV": 1.36, "gap_is_direct": false, "least_direct_gap_eV": 1.39, "density_g_per_cm3": 6.49, "volume_Å3_per_atom": 24.51, "magnetic_order": "antiferromagnetic", "kind_of_order_is_decided_in_this_method": false, "net_moment_μB_per_formula_unit": 0.0, "formation_energy_with_spin_orbit_eV_per_atom": -1.062, "band_gap_with_spin_orbit_eV": 0.67, "dimensions_of_bonding": 3, "is_polar": false, "nearest_neighbours_Å": {"Li–Se": 2.75, "Bi–Se": 2.94, "Np–Se": 2.95}, "neighbours": {"Li1": "6 Se (2 at 2.83 and 4 at 2.87 Å) [LiSe₆ octahedron]", "Li2": "6 Se (2 at 2.75, 2 at 2.85 and 2 at 3.00 Å) [LiSe₆ octahedron, angles 83 to 95°]", "Bi": "6 Se (4 at 2.94 and 2 at 2.96 Å) [BiSe₆ octahedron]", "Np": "6 Se (4 at 2.95 and 2 at 2.96 Å) [NpSe₆ octahedron]", "Se1": "3 Li (1 at 2.83 and 2 at 3.00 Å), 2 Bi at 2.94 Å and 1 Np at 2.96 Å", "Se2": "3 Li (1 at 2.75, 1 at 2.85 and 1 at 2.87 Å), 2 Bi at 2.94 and 2.96 Å and 1 Np at 2.95 Å"}, "shortest_distances_of_other_pairs_Å": {"Li–Li": 3.97, "Li–Bi": 3.99}, "lowest_mixture_of_other_formulas": [{"formula": "LiBiSe2", "space_group": "R-3m", "share_of_atoms": 0.667, "formation_energy_eV_per_atom": -0.82, "structure_is_by_analogy": true}, {"formula": "Np2Se3", "space_group": "Pnma", "share_of_atoms": 0.208, "formation_energy_eV_per_atom": -1.964, "structure_is_by_analogy": true}, {"formula": "Li2Se", "space_group": "Fm-3m", "share_of_atoms": 0.125, "formation_energy_eV_per_atom": -1.429, "structure_is_from": "the Materials Project"}], "energy_above_that_mixture_meV_per_atom": 4}, "structure": {"cell": {"a": 7.16, "b": 12.438, "c": 7.01, "beta": 109.56}, "sites": [["Li", "2a", 0, 0, 0], ["Li", "4g", 0, 0.3192, 0], ["Bi", "4h", 0, 0.1652, 0.5], ["Np", "2d", 0, 0.5, 0.5], ["Se", "4i", 0.2513, 0, 0.762], ["Se", "8j", 0.2477, 0.1666, 0.2391]], "relaxed_in": "r²SCAN", "before_relaxation": {"source": "a calculated one from the Alexandria database", "space_group": "C2/m", "cell": {"a": 7.176, "b": 12.448, "c": 7.005, "beta": 109.81}, "sites": [["Li", "2a", 0, 0, 0], ["Li", "4g", 0, 0.3214, 0], ["Bi", "4h", 0, 0.1653, 0.5], ["Np", "2d", 0, 0.5, 0.5], ["Se", "4i", 0.2572, 0, 0.7635], ["Se", "8j", 0.2484, 0.1647, 0.2376]]}}, "notes_on_the_results": {"notes": ["Through its 6 Se, each Li shares edges with 6 Li, 4 Bi and 2 Np, and corners with 4 Bi and 2 Np. Through its 6 Se, Bi shares edges with 6 Li, 3 Bi and 3 Np, and corners with 6 Li. Through its 6 Se, Np shares edges with 6 Li and 6 Bi, and corners with 6 Li.", "Its gap is called direct or indirect in the zone of the magnetic cell, which is twice as large as the crystal's primitive cell and folds its bands. r²SCAN puts the filled 5f levels of neptunium too high and the empty ones too low, so the real gap may be much wider than r²SCAN's.", "Its orders lie further apart than couplings of spins could put them, mostly by their fillings of the 5f orbitals, so the order is in doubt."]}, "run_times": {"relaxation_and_ground_state": ["The learned potential PET-OMat, first guess at the structure, which DFT may not use (12 atoms): 8 s on 4 vCPUs (AMD EPYC).", "r²SCAN single point, 4 runs (12 atoms, spin-polarised): from 61 s (36 k-points, light settings) to 82 s (36 k-points) on 4 vCPUs (Intel Xeon), summing to 4.6 min.", "r²SCAN single point, 7 runs (spin-polarised): from 11 s (24 atoms, 20 k-points, light settings) to 13 min (24 atoms, 80 k-points) on 16 vCPUs, summing to 23 min.", "r²SCAN relaxation (12 atoms, 36 k-points, spin-polarised, 7 steps): 79 s on 16 vCPUs (Intel Xeon).", "r²SCAN single point with band energies, 4 runs (24 atoms, spin-polarised): from 2.7 min (12 k-points, bands at 10 k-points) to 18 min (80 k-points, bands at 70 k-points) on 16 vCPUs, summing to 35 min.", "r²SCAN+SOC single point with band energies (24 atoms, 12 k-points, bands at 10 k-points): 3.5 min on 16 vCPUs (AMD EPYC).", "Together these used 17 vCPU-hours."]}}